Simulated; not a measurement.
{"formula": "Cs2LiAl3F12", "space_group": "R-3m", "property": "point defect", "of": {"defect": "O on F's site", "site": ["F", "18h", 0.1255, 0.8745, 0.1821]}, "method": {"name": "HSE06 supercell at one k-point, with the atoms held where r²SCAN left them after a search in PBEsol, and corrected for its size", "program": "VASP 6.6.1, with our DFT code for the band gap and the permittivities, and pydefect 0.10.1 for the correction"}, "notes": ["Charges from +1 to −1 were calculated, in a supercell of 72 atoms whose images lie 9.9 Å apart. There, at one mean-value k-point, away from Γ, VASP relaxed eleven defect structures with PBEsol, and then, with r²SCAN, the best at each charge that the defect held. A relaxation stops, often at its first step in the second functional, once it is predicted to gain under 4 meV more in the first or 8 meV in the second, and that gain is counted. One that runs out of steps may have up to 50 meV left. The size correction (after Kumagai and Oba) uses a static permittivity of 5.5 to 8.2 by axis. Of two sites it is on the one that is lowest at a charge of −1, by 1.35 eV in PBEsol. Its other charges were started only there, and on another site its levels may differ.", "Only the nearest neighbours are listed, so longer bonds may be left out.", "The remaining notes are on the crystal's structure and ground state.", "The gap of a halide in r²SCAN is typically 25 to 35% too narrow, by our tests."], "caution": "Some of these results are doubtful; see the notes after them.", "structure": {"cell": {"a": 6.974, "c": 17.488}, "sites": [["Cs", "6c", 0, 0, 0.373], ["Li", "3a", 0, 0, 0], ["Al", "9d", 0.5, 0, 0.5], ["F", "18h", 0.1255, 0.8745, 0.1821], ["F", "18h", 0.1385, 0.8615, 0.9317]], "relaxed_in": "r²SCAN", "starting_structure": "a measured one from the Crystallography Open Database"}, "values": {"host_band_gap_eV": 9.62, "stable_charges": [1, 0, -1], "transition_levels": [{"charges": "+1/0", "above_valence_band_eV": 1.51, "below_conduction_band_eV": 8.11}, {"charges": "0/-1", "above_valence_band_eV": 4.1, "below_conduction_band_eV": 5.52}]}, "ground_state": {"method": "r²SCAN", "program": "our DFT code", "energy_above_hull_meV_per_atom": 0, "magnetic_order": "none"}, "notes_on_the_results": {"notes": ["VASP then ran HSE06 on three of the defect's structures and on the perfect cell, with the atoms held. Those are the states that were stable in r²SCAN or might become so, and the hybrid hasn't tested any other charge. The valence-band top is the perfect cell's highest level, moved by r²SCAN's step from its k-point to the true top, and the gap of 9.6 eV is HSE06's by our DFT code.", "As the Fermi level rises through the gap, the defect's charge goes from +1 to 0, then −1. (+1/0) lies 1.51 eV above the valence-band top and 8.11 eV below the conduction-band bottom. (0/−1) lies 4.10 eV above the valence-band top and 5.52 eV below the conduction-band bottom.", "Counting from the valence-band top, the study from r²SCAN's energies, in the same gap, has (+1/0) at 1.49 eV; (0/−1) at 4.19 eV.", "At a charge of −1, it has 2 Al at 1.74 Å, where F had 2 Al at 1.84 Å. At a charge of 0, with one unpaired electron and 86% of the atoms' spin on one O, it has 2 Al at 1.85 Å, where F had 2 Al at 1.84 Å, and lies 0.3 Å off the site. At a charge of +1, it has 1 F at 1.58 Å and 2 Al at 1.86 to 1.93 Å, where F had 2 Al at 1.84 Å, and lies 0.3 Å off the site, and one F atom has moved 1.2 Å towards the defect's site.", "At a charge of +1, HSE06 leaves a force of 1.2 eV/Å, net of any in the perfect cell, on an atom, so that state might gain up to some tenths of an eV by relaxing.", "In the study in r²SCAN, the last hole at a charge of +1 is bound hardly more deeply, if at all, than one that traps itself in the perfect crystal, which gains 1.86 eV with its self-interaction avoided. So it may belong or pass to the host, and that charge may not be stable. HSE06 often makes so wide a gap too narrow, by a few tenths of an eV or, in the widest, by over 2 eV, so levels may lie further from one edge or both than is given, and one just inside the true gap may be missed."], "on_the_method": {"known_error": "Only two deep acceptors' levels were checked, which were 0.06 and 0.13 eV deeper than measured."}}, "run_times": {"this_property": ["Our DFT code, r²SCAN single point (18 atoms, 50 k-points): 7 s on 4 vCPUs (AMD EPYC).", "Our DFT code, HSE06 single point with band energies (18 atoms, 3×3×3 k-mesh, bands at 1 k-point): 25 s on 16 vCPUs (AMD EPYC).", "Our DFT code, r²SCAN single point with band energies (18 atoms, 108 k-points, bands at 4 k-points): 10 s on 4 vCPUs (AMD EPYC).", "Our DFT code, r²SCAN DFPT Γ-point phonons, permittivity and Born charges with their ground state (18 atoms, 50 k-points, further k-points of its own for the field's response): 27 s on 16 vCPUs (AMD EPYC).", "pydefect, finite-size charge corrections, 12 runs: 2 to 3 s each on 4 vCPUs, summing to 28 s.", "Its runs, timed or not, include those on the perfect crystal, and the semilocal search for the defect's structures."]}}